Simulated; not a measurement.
{"formula": "CeP5O14", "space_group": "P1", "property": "band gap", "method": {"name": "HSE06, without phonons or spin–orbit coupling", "program": "dft", "known_error": "We have no test on such magnets, and in our tests on 44 magnetic insulators of 3d metals HSE06 missed the measured gap by 0.7 eV on average."}, "notes": ["Coordinates of k are in the reciprocal axes of the conventional cell.", "The remaining notes are on the crystal's structure and ground state.", "A real form can lie above another if it is made at high pressure or temperature. DFT can also misrank two forms, as r²SCAN puts rutile above anatase, and hcp Co above bcc.", "r²SCAN+U can choose the wrong magnetic order, or give one to a crystal that really has none."], "caution": "The crystal's structure or ground state is in some doubt; see the notes after the results.", "values": {"band_gap_eV": 4.75, "gap_type": "direct", "valence_top_at": "zone-boundary point k = (0, 0.5, 0.5)", "conduction_bottom_at": "zone-boundary point k = (0, 0.5, 0.5)", "least_direct_gap_eV": 4.75, "sizes_of_the_largest_moments_within_atomic_spheres_μB": {"Ce": 0.95}}, "structure": {"cell": {"a": 7.257, "b": 8.97, "c": 9.269, "alpha": 82.25, "beta": 77.06, "gamma": 69.5}, "sites": [["Ce", "1a", -0.0098, 0.0034, 0], ["Ce", "1a", 0.4656, 0.5055, 0.4661], ["P", "1a", 0.2612, 0.4036, 0.157], ["P", "1a", 0.3175, 0.9559, 0.4339], ["P", "1a", 0.3603, 0.12, 0.6725], ["P", "1a", 0.3728, 0.5888, 0.8802], ["P", "1a", 0.4258, 0.0601, 0.1272], ["P", "1a", 0.7858, 0.9383, 0.6795], ["P", "1a", 0.7999, 0.467, 0.9085], ["P", "1a", 0.8449, 0.6243, 0.1465], ["P", "1a", 0.8824, 0.605, 0.6009], ["P", "1a", 0.8947, 0.1148, 0.405], ["O", "1a", 0.0381, 0.5031, 0.2105], ["O", "1a", 0.0892, 0.5921, 0.5282], ["O", "1a", 0.1081, 0.0922, 0.4464], ["O", "1a", 0.1967, 0.1213, 0.8], ["O", "1a", 0.2245, 0.744, 0.9238], ["O", "1a", 0.2499, 0.2333, 0.1548], ["O", "1a", 0.3097, 0.7958, 0.4298], ["O", "1a", 0.3208, 0.4461, 0.9876], ["O", "1a", 0.3258, 0.9611, 0.0818], ["O", "1a", 0.3624, 0.2634, 0.5745], ["O", "1a", 0.3924, 0.4171, 0.2502], ["O", "1a", 0.3974, 0.972, 0.5715], ["O", "1a", 0.4135, 0.5361, 0.7286], ["O", "1a", 0.4575, 0.01, 0.2988], ["O", "1a", 0.5666, 0.0456, 0.7363], ["O", "1a", 0.577, 0.5819, 0.9258], ["O", "1a", 0.612, 0.0844, 0.043], ["O", "1a", 0.6677, 0.5855, 0.2301], ["O", "1a", 0.7333, 0.6008, 0.5181], ["O", "1a", 0.7609, 0.2703, 0.4607], ["O", "1a", 0.7797, 0.765, 0.6969], ["O", "1a", 0.8276, 0.304, 0.972], ["O", "1a", 0.8339, 0.9712, 0.5066], ["O", "1a", 0.8588, 0.786, 0.1311], ["O", "1a", 0.898, 0.5636, 0.9782], ["O", "1a", 0.8938, 0.4725, 0.74], ["O", "1a", 0.9201, 0.0768, 0.2507], ["O", "1a", 0.9241, 0.9641, 0.7592]], "relaxed_in": "r²SCAN+U (U = 1 eV on Ce)", "starting_structure": "a measured one from the Crystallography Open Database"}, "ground_state": {"method": "r²SCAN+U", "program": "dft", "energy_above_hull_meV_per_atom": 7, "band_gap_eV": 1.98, "magnetic_order": "ferromagnetic", "kind_of_order_is_decided_in_this_method": false}, "notes_on_the_results": {"notes": ["Both edges belong to the majority spin.", "The valence bands are as high at the zone-boundary point k = (0, 0, 0.5), to within 0.01 eV.", "The remaining notes are on the crystal's structure and ground state.", "The crystal lies 7 meV per atom above another structure of this formula, one from the Materials Project in space group P2_1/c.", "The magnetic order is undecided, since the lowest states are too close to rank with confidence."]}, "run_times": {"this_property": ["HSE06 single point with band energies (40 atoms, 18 k-points, bands at 7 k-points, spin-polarised): 15 min on 32 vCPUs (AMD EPYC)."]}}